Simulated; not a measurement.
{"material": "amorphous Ga₀.₆Zr₀.₄O₁.₂₄N₀.₃₁ on Si", "family": "amorphous insulators on silicon, germanium and other cubic channels", "design": {"channel": "Si", "host": "Ga", "guest": "Zr", "share": 0.4, "nitrogen": 0.2}, "what": "one periodic stack of amorphous Ga₀.₆Zr₀.₄O₁.₂₄N₀.₃₁ and Si(001), with two interfaces", "formula": "Ga30Zr20N18O74Si88", "method": "A stack is periodic, with two abrupt interfaces on Si(001), and has no native oxide, interlayer, hydrogen or fixed charge. The insulator has just enough extra anions to take the electrons of the faces' cut bonds. The insulator was melted and quenched between the faces by the learned potential PET-MAD, with every mass set to 25 u, under restraints that keep the channel whole, its back bonds free of anions, the anions apart and the film unpolarised. Then r²SCAN relaxed it for up to about eight steps at one k-point, with the channel's inner planes held, and lined up the two sides by the potentials at their atoms. The insulator's edges are medians over 6 cells of the glass alone, which PET-MAD quenched and r²SCAN relaxed. They are from PBE0 with 1/ε∞ of exact exchange, in one snapshot of PET-MAD's zero-point and 300 K vibrations. The channel's edges are HSE06's at r²SCAN's lattice, with the valence edge raised as spin–orbit coupling raises r²SCAN's. The code is our DFT code, but for the channel's lattice and spin–orbit shift and the glass's ε∞, which are VASP's.", "check_against_measurements": {"summary": "This method failed its check, against internal photoemission from one group on 12 channels and photoemission from seven groups on silicon. Between channels, a change in the insulator's conduction edge over the channel's valence edge was 0.68 eV off (root mean square), where 0.5 was allowed and predicting no change gives 0.70. A change of insulator was 0.69 eV off for electrons, against 0.64, and 0.87 for holes, against 0.92. Without silica, both were about twice as far off as predicting no change. Against internal photoemission, the conduction edges of insulators other than silica lay 0.5 eV too low on silicon, on average, and 0.5 eV too high on germanium. Barriers for holes were 0.7 eV too high on average, and Al₂O₃'s and HfO₂'s on silicon 0.9 to 2.3 eV too high. Nine of the alloy channels weren't compared, SiGe among them. The channel's gap, which the barrier for electrons subtracts, is unchecked, as are the density, the permittivity and the bonds.", "properties": {}}, "caveats": ["The potential feels no long-range field, and it sets where the ions near the interface end up, and so the interface's dipole. Melting eight pairs again in r²SCAN moved their mean barriers by up to 0.7 eV, and the standard errors leave that out.", "A stack has a gap if r²SCAN gives it over 0.3 eV at its one k-point. The others are averaged in, and the mean is unsound if they are the majority.", "By our own rule, a cell is partly crystallised if its cations' strongest Bragg peak is over half a perfect crystal's. Glassy ones have 0.15 to 0.4 of it, and some lie between.", "The hybrid's gaps of these glasses can miss those of real films by about 2 eV either way. Silica's is 9.9 eV against a measured 8.9 (Afanas'ev and Stesmans, 2000)."], "this_stack": {"electron_barrier_ev": 1.203, "hole_barrier_ev": 2.06, "r2scan_gap_at_one_k_point_ev": 0.035}, "mean_of_all_stacks": {"electron_barrier_ev": 0.492, "hole_barrier_ev": 2.775, "percent_with_a_gap": 60.0}, "partly_crystallised": false, "strongest_bragg_peak_of_the_cations": 0.256, "mean_atom_of_the_channel_faces": {"bonds_to_insulator_anions": 2.0, "bonds_to_insulator_cations": 0.0, "bonds_along_the_face": 0.0, "share_with_under_four_bonds": 0.0}, "largest_force_left_ev_angstrom": 0.045, "quench_ps": 14.1, "structure_from_learned_potential": {"lattice_angstrom": [[10.88, 0.0, 0.0], [0.0, 10.88, 0.0], [0.0, 0.0, 32.588]], "sites_fractional": [["Si", 0.9877, 0.0252, 0.4262], ["Si", 0.2082, 0.2217, 0.4176], ["Si", 0.9764, 0.484, 0.4195], ["Si", 0.2711, 0.7666, 0.4196], ["Si", 0.4701, 0.9823, 0.4121], ["Si", 0.7646, 0.2748, 0.4158], ["Si", 0.5252, 0.5224, 0.4132], ["Si", 0.7404, 0.7211, 0.4182], ["Si", 0.1181, 0.3751, 0.3767], ["Si", 0.3567, 0.1225, 0.3743], ["Si", 0.1121, 0.8767, 0.3833], ["Si", 0.3744, 0.629, 0.3754], ["Si", 0.6209, 0.3731, 0.3729], ["Si", 0.8706, 0.1267, 0.3756], ["Si", 0.6293, 0.8734, 0.3785], ["Si", 0.8764, 0.6218, 0.3736], ["Si", 0.9975, 0.2503, 0.3337], ["Si", 0.2377, 0.9912, 0.3346], ["Si", 0.0019, 0.7519, 0.3356], ["Si", 0.2486, 0.4983, 0.3353], ["Si", 0.4931, 0.245, 0.3341], ["Si", 0.7482, 0.999, 0.3348], ["Si", 0.5032, 0.752, 0.3341], ["Si", 0.7495, 0.4985, 0.3325], ["Si", 0.125, 0.125, 0.2921], ["Si", 0.375, 0.375, 0.2921], ["Si", 0.125, 0.625, 0.2921], ["Si", 0.375, 0.875, 0.2921], ["Si", 0.625, 0.125, 0.2921], ["Si", 0.875, 0.375, 0.2921], ["Si", 0.625, 0.625, 0.2921], ["Si", 0.875, 0.875, 0.2921], ["Si", 0.0, 0.0, 0.2504], ["Si", 0.25, 0.25, 0.2504], ["Si", 0.0, 0.5, 0.2504], ["Si", 0.25, 0.75, 0.2504], ["Si", 0.5, 0.0, 0.2504], ["Si", 0.75, 0.25, 0.2504], ["Si", 0.5, 0.5, 0.2504], ["Si", 0.75, 0.75, 0.2504], ["Si", 0.125, 0.375, 0.2087], ["Si", 0.375, 0.125, 0.2087], ["Si", 0.125, 0.875, 0.2087], ["Si", 0.375, 0.625, 0.2087], ["Si", 0.625, 0.375, 0.2087], ["Si", 0.875, 0.125, 0.2087], ["Si", 0.625, 0.875, 0.2087], ["Si", 0.875, 0.625, 0.2087], ["Si", 0.0, 0.25, 0.1669], ["Si", 0.25, 0.0, 0.1669], ["Si", 0.0, 0.75, 0.1669], ["Si", 0.25, 0.5, 0.1669], ["Si", 0.5, 0.25, 0.1669], ["Si", 0.75, 0.0, 0.1669], ["Si", 0.5, 0.75, 0.1669], ["Si", 0.75, 0.5, 0.1669], ["Si", 0.125, 0.125, 0.1252], ["Si", 0.375, 0.375, 0.1252], ["Si", 0.125, 0.625, 0.1252], ["Si", 0.375, 0.875, 0.1252], ["Si", 0.625, 0.125, 0.1252], ["Si", 0.875, 0.375, 0.1252], ["Si", 0.625, 0.625, 0.1252], ["Si", 0.875, 0.875, 0.1252], ["Si", 0.0006, 0.0018, 0.082], ["Si", 0.2514, 0.2491, 0.0823], ["Si", 0.9951, 0.5047, 0.0847], ["Si", 0.2511, 0.7501, 0.0825], ["Si", 0.4995, 0.0007, 0.0828], ["Si", 0.7536, 0.248, 0.084], ["Si", 0.4993, 0.5001, 0.0819], ["Si", 0.7471, 0.7519, 0.0826], ["Si", 0.1228, 0.3815, 0.0451], ["Si", 0.3766, 0.1243, 0.0393], ["Si", 0.1247, 0.8754, 0.0404], ["Si", 0.3793, 0.6293, 0.0389], ["Si", 0.6275, 0.3693, 0.0428], ["Si", 0.8807, 0.1317, 0.0397], ["Si", 0.6257, 0.8778, 0.0401], ["Si", 0.8703, 0.6266, 0.0414], ["Si", 0.9876, 0.284, 0.9988], ["Si", 0.2703, 0.9768, 0.9978], ["Si", 0.0123, 0.7332, 0.9991], ["Si", 0.2216, 0.5251, 0.0025], ["Si", 0.5297, 0.2257, 0.9986], ["Si", 0.7379, 0.0214, 0.9996], ["Si", 0.4857, 0.7748, 0.995], ["Si", 0.7663, 0.4774, 0.001], ["Zr", 0.306, 0.5093, 0.581], ["Ga", 0.903, 0.5545, 0.7687], ["O", 0.245, 0.1492, 0.7079], ["O", 0.0577, 0.2641, 0.9556], ["Ga", 0.7701, 0.897, 0.4956], ["O", 0.8067, 0.9758, 0.9595], ["Ga", 0.8675, 0.5224, 0.8719], ["N", 0.0054, 0.5338, 0.4674], ["N", 0.3845, 0.9325, 0.7578], ["Zr", 0.8843, 0.242, 0.6651], ["O", 0.7409, 0.6388, 0.8833], ["Ga", 0.7285, 0.5224, 0.6916], ["O", 0.9426, 0.2259, 0.5337], ["O", 0.8751, 0.8502, 0.6241], ["O", 0.6173, 0.8258, 0.4811], ["N", 0.4992, 0.2819, 0.5113], ["Ga", 0.3899, 0.7924, 0.7214], ["O", 0.1255, 0.4312, 0.5899], ["O", 0.3699, 0.7837, 0.8228], ["Ga", 0.6304, 0.3888, 0.4908], ["O", 0.0198, 0.4986, 0.8936], ["Ga", 0.5085, 0.8546, 0.7961], ["O", 0.1181, 0.6299, 0.9931], ["O", 0.4855, 0.4691, 0.5682], ["O", 0.0566, 0.6802, 0.5288], ["Ga", 0.8426, 0.1436, 0.4999], ["Ga", 0.5787, 0.7321, 0.6512], ["Ga", 0.5013, 0.301, 0.5693], ["N", 0.0053, 0.6709, 0.7392], ["Zr", 0.0583, 0.2517, 0.5785], ["N", 0.0281, 0.1544, 0.6307], ["O", 0.5469, 0.7324, 0.9526], ["Zr", 0.6122, 0.2571, 0.7294], ["Zr", 0.1, 0.3112, 0.7331], ["O", 0.2431, 0.6989, 0.4619], ["Ga", 0.3784, 0.6352, 0.7926], ["O", 0.1903, 0.2628, 0.7855], ["Zr", 0.1967, 0.059, 0.8955], ["O", 0.3855, 0.9371, 0.5324], ["O", 0.2693, 0.486, 0.5156], ["O", 0.7669, 0.1378, 0.7173], ["Ga", 0.6211, 0.612, 0.9223], ["O", 0.5809, 0.5567, 0.6671], ["O", 0.8742, 0.3754, 0.6164], ["O", 0.5036, 0.702, 0.7549], ["O", 0.8685, 0.3801, 0.4235], ["O", 0.0545, 0.6967, 0.6224], ["Zr", 0.5242, 0.1625, 0.9014], ["O", 0.5428, 0.084, 0.702], ["O", 0.4447, 0.2093, 0.7651], ["Zr", 0.7237, 0.4828, 0.5851], ["Zr", 0.236, 0.782, 0.6378], ["Ga", 0.6761, 0.7358, 0.7474], ["N", 0.6748, 0.8244, 0.7977], ["O", 0.2085, 0.0276, 0.9561], ["O", 0.683, 0.1069, 0.8788], ["O", 0.6908, 0.2788, 0.7816], ["O", 0.8853, 0.5679, 0.5733], ["Zr", 0.0032, 0.8004, 0.5738], ["Ga", 0.8913, 0.0728, 0.7507], ["O", 0.1413, 0.9103, 0.5749], ["Ga", 0.1511, 0.5933, 0.7226], ["O", 0.2711, 0.2859, 0.4559], ["Zr", 0.8793, 0.6224, 0.5099], ["O", 0.2179, 0.1819, 0.5615], ["O", 0.0012, 0.1584, 0.715], ["N", 0.8312, 0.8019, 0.5404], ["O", 0.1934, 0.0222, 0.8308], ["Ga", 0.0972, 0.1681, 0.8191], ["O", 0.4822, 0.3993, 0.7215], ["O", 0.9328, 0.8372, 0.8085], ["N", 0.7168, 0.248, 0.4658], ["O", 0.6247, 0.1126, 0.9839], ["O", 0.4949, 0.463, 0.4589], ["O", 0.5505, 0.2897, 0.8571], ["Zr", 0.695, 0.9867, 0.6803], ["O", 0.8145, 0.8789, 0.8753], ["O", 0.4919, 0.5178, 0.902], ["O", 0.1049, 0.1223, 0.434], ["O", 0.1156, 0.2147, 0.8746], ["O", 0.9778, 0.4061, 0.7635], ["N", 0.3877, 0.4771, 0.8072], ["O", 0.874, 0.9332, 0.7163], ["Ga", 0.0601, 0.7956, 0.7757], ["O", 0.7612, 0.1188, 0.6378], ["Ga", 0.9273, 0.9701, 0.8433], ["O", 0.3765, 0.8756, 0.9851], ["O", 0.3568, 0.4252, 0.6344], ["Ga", 0.2471, 0.8956, 0.7962], ["O", 0.0251, 0.9696, 0.8919], ["O", 0.7042, 0.5223, 0.9597], ["N", 0.7007, 0.0562, 0.5264], ["N", 0.6938, 0.7942, 0.6925], ["N", 0.9249, 0.1139, 0.8083], ["O", 0.3808, 0.8704, 0.4343], ["O", 0.2449, 0.4386, 0.7281], ["Ga", 0.3625, 0.3587, 0.7671], ["Zr", 0.919, 0.7812, 0.68], ["Zr", 0.735, 0.237, 0.8387], ["O", 0.9656, 0.7709, 0.9543], ["O", 0.5007, 0.0434, 0.4574], ["Zr", 0.0049, 0.5118, 0.6314], ["O", 0.8628, 0.598, 0.6656], ["O", 0.6353, 0.6161, 0.4261], ["O", 0.8118, 0.3676, 0.8662], ["O", 0.8724, 0.6047, 0.8215], ["Zr", 0.3938, 0.5184, 0.6821], ["N", 0.624, 0.9194, 0.618], ["O", 0.7352, 0.355, 0.6902], ["Ga", 0.4727, 0.8905, 0.4906], ["O", 0.023, 0.3872, 0.6788], ["O", 0.6597, 0.663, 0.6023], ["N", 0.2823, 0.9719, 0.6374], ["O", 0.2773, 0.6793, 0.7478], ["Zr", 0.649, 0.0862, 0.5888], ["O", 0.7259, 0.4971, 0.5197], ["N", 0.4926, 0.2788, 0.9521], ["Ga", 0.1513, 0.59, 0.4908], ["Ga", 0.9007, 0.8923, 0.9241], ["Ga", 0.5899, 0.1444, 0.4913], ["Ga", 0.7343, 0.8122, 0.5889], ["Zr", 0.3011, 0.0274, 0.5774], ["O", 0.8738, 0.3784, 0.9892], ["O", 0.2007, 0.5965, 0.6691], ["O", 0.3162, 0.3519, 0.8885], ["Zr", 0.1347, 0.3767, 0.9125], ["O", 0.3805, 0.0595, 0.8905], ["O", 0.2988, 0.6827, 0.5893], ["O", 0.8217, 0.7374, 0.46], ["O", 0.7464, 0.5768, 0.7454], ["N", 0.8926, 0.0049, 0.4674], ["Zr", 0.1382, 0.0491, 0.6688], ["N", 0.4072, 0.7325, 0.6685], ["O", 0.0951, 0.8649, 0.6793], ["O", 0.4689, 0.1434, 0.5886], ["Ga", 0.3677, 0.3735, 0.4883], ["Ga", 0.4415, 0.4218, 0.8563], ["Ga", 0.3997, 0.4127, 0.9375], ["O", 0.6668, 0.2992, 0.583], ["Ga", 0.7829, 0.7532, 0.8368], ["Ga", 0.3875, 0.0877, 0.7306], ["N", 0.2513, 0.4606, 0.9574]]}, "structure_after_r2scan": {"lattice_angstrom": [[10.88, 0.0, 0.0], [0.0, 10.88, 0.0], [0.0, 0.0, 32.588]], "sites_fractional": [["Si", 0.987, 0.0294, 0.4257], ["Si", 0.2094, 0.2228, 0.4179], ["Si", 0.9752, 0.486, 0.4204], ["Si", 0.2726, 0.7724, 0.4207], ["Si", 0.4723, 0.9883, 0.4143], ["Si", 0.7617, 0.2787, 0.4176], ["Si", 0.5248, 0.5246, 0.4137], ["Si", 0.7389, 0.7235, 0.4198], ["Si", 0.1189, 0.3785, 0.3774], ["Si", 0.3583, 0.1246, 0.3746], ["Si", 0.1127, 0.8791, 0.3835], ["Si", 0.3734, 0.6316, 0.3763], ["Si", 0.6204, 0.3756, 0.3731], ["Si", 0.8669, 0.1305, 0.376], ["Si", 0.6294, 0.8765, 0.3795], ["Si", 0.8749, 0.6242, 0.3742], ["Si", 0.9979, 0.2515, 0.3346], ["Si", 0.239, 0.9922, 0.3351], ["Si", 0.0023, 0.7521, 0.3359], ["Si", 0.2496, 0.4997, 0.3355], ["Si", 0.4942, 0.2462, 0.3343], ["Si", 0.7486, 0.9997, 0.335], ["Si", 0.504, 0.753, 0.335], ["Si", 0.7507, 0.4991, 0.3331], ["Si", 0.125, 0.125, 0.2921], ["Si", 0.375, 0.375, 0.2921], ["Si", 0.125, 0.625, 0.2921], ["Si", 0.375, 0.875, 0.2921], ["Si", 0.625, 0.125, 0.2921], ["Si", 0.875, 0.375, 0.2921], ["Si", 0.625, 0.625, 0.2921], ["Si", 0.875, 0.875, 0.2921], ["Si", 0.0, 0.0, 0.2504], ["Si", 0.25, 0.25, 0.2504], ["Si", 0.0, 0.5, 0.2504], ["Si", 0.25, 0.75, 0.2504], ["Si", 0.5, 0.0, 0.2504], ["Si", 0.75, 0.25, 0.2504], ["Si", 0.5, 0.5, 0.2504], ["Si", 0.75, 0.75, 0.2504], ["Si", 0.125, 0.375, 0.2087], ["Si", 0.375, 0.125, 0.2087], ["Si", 0.125, 0.875, 0.2087], ["Si", 0.375, 0.625, 0.2087], ["Si", 0.625, 0.375, 0.2087], ["Si", 0.875, 0.125, 0.2087], ["Si", 0.625, 0.875, 0.2087], ["Si", 0.875, 0.625, 0.2087], ["Si", 0.0, 0.25, 0.1669], ["Si", 0.25, 0.0, 0.1669], ["Si", 0.0, 0.75, 0.1669], ["Si", 0.25, 0.5, 0.1669], ["Si", 0.5, 0.25, 0.1669], ["Si", 0.75, 0.0, 0.1669], ["Si", 0.5, 0.75, 0.1669], ["Si", 0.75, 0.5, 0.1669], ["Si", 0.125, 0.125, 0.1252], ["Si", 0.375, 0.375, 0.1252], ["Si", 0.125, 0.625, 0.1252], ["Si", 0.375, 0.875, 0.1252], ["Si", 0.625, 0.125, 0.1252], ["Si", 0.875, 0.375, 0.1252], ["Si", 0.625, 0.625, 0.1252], ["Si", 0.875, 0.875, 0.1252], ["Si", 0.0023, 0.9998, 0.0819], ["Si", 0.2545, 0.2462, 0.0826], ["Si", 0.9984, 0.5015, 0.0848], ["Si", 0.2537, 0.7471, 0.0826], ["Si", 0.5024, 0.9981, 0.0827], ["Si", 0.7563, 0.2457, 0.0839], ["Si", 0.5019, 0.4972, 0.082], ["Si", 0.7492, 0.7503, 0.0828], ["Si", 0.1275, 0.3783, 0.0454], ["Si", 0.3803, 0.1221, 0.0391], ["Si", 0.1275, 0.8728, 0.0408], ["Si", 0.3824, 0.6255, 0.0389], ["Si", 0.6301, 0.367, 0.0427], ["Si", 0.8836, 0.1296, 0.0391], ["Si", 0.6293, 0.8754, 0.0396], ["Si", 0.8733, 0.6243, 0.0421], ["Si", 0.9922, 0.2827, 0.9992], ["Si", 0.2761, 0.9718, 0.999], ["Si", 0.0167, 0.7282, 0.0003], ["Si", 0.2261, 0.5205, 0.0022], ["Si", 0.5335, 0.2233, 0.9983], ["Si", 0.7417, 0.0183, 0.9987], ["Si", 0.4904, 0.7696, 0.9951], ["Si", 0.7708, 0.4753, 0.0018], ["Zr", 0.3145, 0.5168, 0.5742], ["Ga", 0.924, 0.5436, 0.7667], ["O", 0.2716, 0.1472, 0.7077], ["O", 0.0609, 0.2623, 0.9559], ["Ga", 0.7793, 0.9015, 0.4957], ["O", 0.8098, 0.9709, 0.9586], ["Ga", 0.8771, 0.5105, 0.8703], ["N", 0.0033, 0.5359, 0.4682], ["N", 0.4046, 0.9245, 0.755], ["Zr", 0.918, 0.2325, 0.6662], ["O", 0.7495, 0.6264, 0.8818], ["Ga", 0.7467, 0.5114, 0.6886], ["O", 0.9541, 0.2167, 0.5353], ["O", 0.8874, 0.8528, 0.6256], ["O", 0.6242, 0.8333, 0.4828], ["N", 0.5002, 0.2904, 0.5179], ["Ga", 0.4072, 0.7786, 0.7199], ["O", 0.1473, 0.4308, 0.5892], ["O", 0.3873, 0.7771, 0.8202], ["Ga", 0.6268, 0.3959, 0.4929], ["O", 0.0298, 0.4909, 0.8922], ["Ga", 0.5278, 0.846, 0.7935], ["O", 0.1229, 0.6257, 0.9937], ["O", 0.501, 0.4965, 0.5637], ["O", 0.0612, 0.6732, 0.5323], ["Ga", 0.8451, 0.1494, 0.5007], ["Ga", 0.593, 0.7285, 0.6508], ["Ga", 0.4955, 0.3177, 0.5787], ["N", 0.0289, 0.6569, 0.7363], ["Zr", 0.069, 0.2495, 0.58], ["N", 0.0594, 0.1414, 0.6325], ["O", 0.551, 0.7254, 0.9526], ["Zr", 0.6456, 0.2453, 0.7279], ["Zr", 0.1306, 0.2973, 0.7362], ["O", 0.2395, 0.709, 0.4634], ["Ga", 0.3995, 0.627, 0.7913], ["O", 0.2048, 0.2424, 0.7881], ["Zr", 0.2125, 0.0447, 0.8964], ["O", 0.3938, 0.9414, 0.535], ["O", 0.2731, 0.4903, 0.5126], ["O", 0.7943, 0.1244, 0.7174], ["Ga", 0.6293, 0.6065, 0.9218], ["O", 0.6114, 0.5383, 0.654], ["O", 0.9284, 0.3504, 0.6162], ["O", 0.5239, 0.6947, 0.7535], ["O", 0.8697, 0.3799, 0.4234], ["O", 0.0648, 0.6919, 0.6252], ["Zr", 0.544, 0.1501, 0.9047], ["O", 0.5699, 0.0774, 0.7001], ["O", 0.4721, 0.2084, 0.7605], ["Zr", 0.6934, 0.5121, 0.5841], ["Zr", 0.252, 0.7791, 0.637], ["Ga", 0.697, 0.7287, 0.7457], ["N", 0.695, 0.8181, 0.796], ["O", 0.2145, 0.0236, 0.9573], ["O", 0.7019, 0.0943, 0.8805], ["O", 0.7119, 0.2636, 0.7818], ["O", 0.8689, 0.5675, 0.5737], ["Zr", 0.0164, 0.7987, 0.5763], ["Ga", 0.9154, 0.0566, 0.7516], ["O", 0.1596, 0.9011, 0.5808], ["Ga", 0.1751, 0.5752, 0.72], ["O", 0.2736, 0.2783, 0.4575], ["Zr", 0.8781, 0.625, 0.5125], ["O", 0.2331, 0.1832, 0.5626], ["O", 0.0286, 0.1454, 0.7173], ["N", 0.8455, 0.8121, 0.5411], ["O", 0.2092, 0.005, 0.8315], ["Ga", 0.1096, 0.1515, 0.821], ["O", 0.5159, 0.4007, 0.7153], ["O", 0.9566, 0.8193, 0.808], ["N", 0.7147, 0.2544, 0.4679], ["O", 0.6283, 0.1099, 0.9823], ["O", 0.4927, 0.4575, 0.458], ["O", 0.565, 0.2749, 0.8588], ["Zr", 0.7207, 0.9809, 0.6778], ["O", 0.8301, 0.8642, 0.8743], ["O", 0.5025, 0.5118, 0.9006], ["O", 0.1034, 0.126, 0.4332], ["O", 0.1308, 0.1998, 0.8763], ["O", 0.0077, 0.3996, 0.7647], ["N", 0.4225, 0.4694, 0.805], ["O", 0.899, 0.9153, 0.7178], ["Ga", 0.0777, 0.7878, 0.7712], ["O", 0.7876, 0.1253, 0.638], ["Ga", 0.9471, 0.9513, 0.843], ["O", 0.3814, 0.8709, 0.9855], ["O", 0.3909, 0.4014, 0.6233], ["Ga", 0.265, 0.8889, 0.7936], ["O", 0.0387, 0.9569, 0.8929], ["O", 0.7101, 0.5189, 0.9602], ["N", 0.7066, 0.0653, 0.5289], ["N", 0.71, 0.7867, 0.6905], ["N", 0.9406, 0.0965, 0.8093], ["O", 0.383, 0.8754, 0.4354], ["O", 0.2767, 0.4238, 0.7256], ["Ga", 0.407, 0.3635, 0.7616], ["Zr", 0.9396, 0.7687, 0.6787], ["Zr", 0.7523, 0.2205, 0.8397], ["O", 0.9667, 0.7647, 0.9558], ["O", 0.5043, 0.0501, 0.4595], ["Zr", 0.03, 0.4986, 0.6341], ["O", 0.88, 0.5877, 0.6634], ["O", 0.633, 0.6191, 0.4277], ["O", 0.8274, 0.3527, 0.8667], ["O", 0.8805, 0.5903, 0.8193], ["Zr", 0.417, 0.4987, 0.6737], ["N", 0.6418, 0.9409, 0.6186], ["O", 0.7671, 0.3465, 0.6911], ["Ga", 0.4802, 0.8971, 0.4929], ["O", 0.052, 0.3841, 0.6825], ["O", 0.6525, 0.6946, 0.5979], ["N", 0.3085, 0.9621, 0.6405], ["O", 0.2954, 0.667, 0.7466], ["Zr", 0.6632, 0.1084, 0.5911], ["O", 0.7184, 0.5134, 0.5175], ["N", 0.4971, 0.2763, 0.9517], ["Ga", 0.1488, 0.594, 0.4902], ["Ga", 0.9087, 0.8867, 0.9243], ["Ga", 0.5895, 0.1519, 0.4958], ["Ga", 0.7453, 0.8352, 0.588], ["Zr", 0.3182, 0.0331, 0.5808], ["O", 0.8796, 0.378, 0.9903], ["O", 0.225, 0.5731, 0.6653], ["O", 0.3231, 0.3536, 0.8864], ["Zr", 0.1431, 0.3686, 0.9119], ["O", 0.3971, 0.0529, 0.893], ["O", 0.3034, 0.6851, 0.5862], ["O", 0.8239, 0.7407, 0.4605], ["O", 0.7667, 0.57, 0.742], ["N", 0.8929, 0.012, 0.467], ["Zr", 0.163, 0.0396, 0.6716], ["N", 0.4253, 0.7115, 0.6674], ["O", 0.1186, 0.8536, 0.6804], ["O", 0.4789, 0.1494, 0.5925], ["Ga", 0.3701, 0.3678, 0.489], ["Ga", 0.4572, 0.4084, 0.8556], ["Ga", 0.4057, 0.4104, 0.936], ["O", 0.6638, 0.3234, 0.5909], ["Ga", 0.7963, 0.7397, 0.8358], ["Ga", 0.4146, 0.0804, 0.7282], ["N", 0.2571, 0.4551, 0.9572]]}, "definitions": "The barrier for holes is the channel's valence edge less the insulator's, and that for electrons is the insulator's conduction edge less the channel's. By our own rule, the glass's valence edge passes over one filled level for every 20 anions, which in oxides usually puts it 0.2 to 0.7 eV under the highest, and with nitrogen can put it further. Its conduction edge passes over up to as many empty levels that are spread over fewer than ten atoms.", "run_times": ["r²SCAN and HSE06 on the channel's crystal in our DFT code (8 atoms): 26 s on 16 vCPUs (Intel Xeon).", "melt, quench and vibrations of the glass with PET-MAD, 6 runs (115 atoms): 1,080 to 1,860 s each on 4 vCPUs (Intel Xeon).", "r²SCAN relaxation of the glass in our DFT code, 6 runs (115 atoms): 143 to 589 s each on 16 vCPUs (AMD EPYC, Intel Xeon).", "levels of the glass in our DFT code, once with HSE06 and twice with dielectric-dependent PBE0, 6 runs (115 atoms): 314 to 599 s each on 16 vCPUs (AMD EPYC, Intel Xeon).", "melt and quench of the insulator on the channel with PET-MAD, 10 runs (230 atoms): 1,176 to 1,352 s each on 16 vCPUs (AMD EPYC, Intel Xeon).", "r²SCAN relaxation of the stack in our DFT code, 10 runs (230 atoms): 109 to 415 s each on 16 vCPUs (AMD EPYC, Intel Xeon)."]}